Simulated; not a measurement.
{"film": "amorphous In–Mg oxide (In:Mg = 5:1)", "defect": "one added H", "method": "Plane-wave PAW DFT in our DFT code, at the one k-point (¼, ¼, ¼) and at the film's own fixed lattice. r²SCAN found the structures, with the middle of a smooth cutoff at 330 eV in the searches and then at 540 eV. HSE06, DD-PBE0 and HISS are single points at those structures, at 510 eV. DD-PBE0 has 1/ε∞ = 0.254 of exact exchange, by the film's calculated ε∞, and HISS is a double range-separated hybrid. An even number of electrons was relaxed without spin, and then tested for a lower magnetic state in r²SCAN, but in the hybrids only at saddles with a narrow gap. \"HSE06, relaxed\" is no single point, but has each structure converged again in HSE06. At each charge DFT relaxed starting structures about the site, and for a full shell that stayed there a learned potential proposed more. The lowest form at the site was taken, which needn't be the lowest in the cell. Where hops were searched, it then settled, step by step, into any lower minimum that it reaches with its electrons kept, either over less than 0.2 eV or, if that minimum is no hop away, by a way no higher than its lowest hop. Values are for the settled form unless they say otherwise. H was searched throughout one sphere, of radius 3.5 Å about an O, so its forms lie at different places. At +1 it's a hydroxyl. At −1 it was searched as H⁻ on metal, and separately as a hydroxyl beside two electrons that metals trap within 4.2 Å of the H, and a level takes the lower of those in each method unless it says otherwise. That second search mostly began by drawing two metals together as the O between them made way, or by making room for a lone pair on any Sn, Sb or Ge. It had no learned potential, hops or settling, so how fast its form arises is unknown, and charge 0 wasn't started from it. A formation energy has the Fermi level at the conduction edge, counts O from ½O₂ and H from ½H₂ at rest, and has Kumagai and Oba's correction for a charge's images. A level (q/q′) is the Fermi level at which those charges tie. Levels are counted from the same method's conduction edge in the perfect cell, with its atoms at rest, so a negative one is in the gap and a positive one in the band. A hop moves an O or H by over 1.5 Å to another site, or changes what an H is bonded to. It keeps any trapped electrons at every minimum and saddle on its way, and in r²SCAN has a barrier back of at least 0.15 eV. Its barrier is r²SCAN's highest saddle over the start, with no zero-point energy or correction for images. Where it has several, those within 0.1 eV of that one were tested too, and some lower ones, as where its prefactor is large. Its rate adds the waiting time over any of them that lengthens the wait by a quarter or more in some method. An untested one may still be the slowest. A rate is along that one way, and counts no time in any minimum but the start. A hop's end may fall further. A single hop may be undone, so these aren't the activation energies of diffusion. Rates are from harmonic transition-state theory with quantum modes and no thermal expansion, times Skodje and Truhlar's tunnelling factor for a parabolic barrier. A prefactor is one saddle's rate divided by exp(−barrier/kT), so it includes the zero-point energy, which the barrier leaves out. Every method's rate has r²SCAN's prefactor, in which any other mode within 15 cm⁻¹ of zero counts as 15. A site that has no such form, as one that traps nothing, has no value. A hop is a site's lowest of its sort in r²SCAN, even where the defect would sooner ionise. A site has no value where none of that sort was converged, and may have none where its search suggests a lower one, so those that have one needn't be typical. Nor has it one in a method in which the hop is shallow, with a filled level at its start or a counted saddle over the conduction edge or within 0.3 eV of it. Two sites of a cell that give the same values, as where they lead to one form, count once. Each quantity is over the sites that have it in all the methods shown, and a method that lacks over a fifth of its sites isn't shown. Sites are grouped by the metals about the vacant site, the hydroxyl's O or the hydride, and for a level about the O that was taken out.", "film's_making": "The film is modelled by 6 cubic and periodic cells of 145 atoms, with no surface and no hydrogen of their own. They're fully oxidised (In at +3, Mg at +2), so no cation dopes them, and they have no carriers. A learned potential cooled each from a melt, at 30 K/ps from 1,900 to 700 K, at no pressure. Its cations began mixed at random, and cells so small can't show whether they would separate. 2 more of this film's cells were dropped for beginning to crystallise. r²SCAN relaxed the cells to zero pressure, though a cube keeps a shear stress, mostly of 1 to 2 GPa, and aged them: it put a vacancy (neutral, and +2) or a proton at each O, or a hydride beside each metal atom, relaxed, undid that and relaxed again, and kept forms that were over 0.04 eV lower with no O–O or metal–metal bond. A wider search can still find lower ones. A sputtered or ALD film isn't made so, and its structure may differ.", "known_errors": {"levels": "A random sample of defects was repeated, across some tens of amorphous oxides of In or Sn with various other cations. At the same structures, 34 r²SCAN levels differed in VASP by 0.03 eV, and 70 formation energies by 0.05 (root mean squares; 2 and 4% of the gap). From each method's conduction edge, 136 levels lay on average 0.53 eV higher in r²SCAN than in the RPA with G₀W₀'s edge, and 0.38 higher in HSE06 (20 and 14% of G₀W₀'s gap). DD-PBE0's and HISS's differed from the RPA's by 2 and 4% of it (root mean squares), though their gaps are 19 and 23% wider. None of those was a one-electron level, or that of a hydroxyl's own search. At 16 sites in ten oxides with other cations than In, Ga and Zn, about 50% more starts were added to r²SCAN's search for a hydroxyl at −1. Fourteen kept their energy within 0.05 eV. One came out 0.09 eV higher, and one 0.74 lower, which lowers its level by about a third of r²SCAN's gap. The following tests are of the same methods in amorphous In–Ga–Zn oxides. At 34 sites r²SCAN's search was repeated with twice the effort and another seed. Of their 60 forms, 49 kept their energy within 0.05 eV. Seven came out lower, by up to 0.4 eV (about 30% of r²SCAN's gap), and four higher, by up to 0.75. Forms in five compositions were relaxed again in cells eight times as large, in r²SCAN at the lower cutoff and with no new search. Some bare vacancies then gave their electrons to the band, and fell by 0.4 to 1.5 eV (30% of r²SCAN's gap or more), so the small cell can hold forms that a film wouldn't. They were all three neutral ones whose filled level lay within 0.3 eV of the conduction edge, three of 13 from there to 0.7, and seven of nine at +1 within 0.6, but none of 13 deeper forms. With electrons kept at the defect, 39 levels moved by 0.05 eV (root mean square; 4% of that gap), and 81 formation energies by 0.06, but 20 others, in which more than five atoms move over 0.5 Å, by 0.18 (15%). Those tests were made before the hydroxyl was searched at −1. With about twice the starts its energy stayed within 0.05 eV at 17 of 24 sites, fell at six, by up to 0.3 eV (about 25% of r²SCAN's gap), and rose at one, by 0.4. A site then also starts from the whole cell's other minima, which lowered about one in eight, by a median of 0.3 eV and up to 1.2. Others may be missed by as much. In cells eight times as large, 20 forms with two electrons trapped beside one H were relaxed again too. Five of the nine whose filled level lay over r²SCAN's conduction edge or within 0.3 eV of it gave them to the band, but none of 11 deeper ones. With their electrons kept, their levels moved by 0.05 eV (root mean square; 3% of r²SCAN's gap). With the hydroxyl, 13 r²SCAN levels differed in VASP by 0.02 eV (2% of the gap), and 11 lay on average 0.57 eV over the RPA's, HSE06's 0.36 over, DD-PBE0's 0.04 under and HISS's 0.06 over (19, 12, 1 and 2% of G₀W₀'s gap). The correction for images puts its whole charge at the H, which by a model of two point charges lowers its level by about 0.02 eV.", "hops": "A random sample of defects was repeated, across some tens of amorphous oxides of In or Sn with various other cations. At the same structures, 55 r²SCAN barriers differed in VASP by 0.04 eV (root mean square; 5% of their mean). Against the RPA at the same structures, 227 barriers differed by 14% of their mean in r²SCAN, 8% in HSE06, 7% in DD-PBE0 and 18% in HISS (root mean squares). On average r²SCAN's were 7% lower, and HISS's 7% higher. The following tests are of the same methods in amorphous In–Ga–Zn oxides, and not in this film. At 34 sites r²SCAN's search was repeated with twice the effort and another seed. Of their 50 lowest barriers, 37 stayed within 0.05 eV. The rest moved by a median of 24%, and three several-fold, mostly as the defect began in another form. At the full cutoff and with opposite finite differences, 12 hops' r²SCAN prefactors moved by 0.08 of a decade (root mean square; 20%), but the harmonic approximation itself wasn't tested. Converged again in cells eight times as large, in r²SCAN at the lower cutoff, 61 barriers moved by 0.10 eV (root mean square; 12% of their mean), and most where the defect rearranges the film widely. Nine more had saddles whose filled level lay over r²SCAN's conduction edge or within 0.3 eV of it, and at least four of those ionised. Even with their electrons kept at the defect, the nine fell by 25% on average (17% in HSE06 at those structures), and two by over 75%. "}, "lab_check": {"levels": "Nothing that this method gives for defects in this film has been checked against measurements. Against six measured amorphous oxides with Sn or Mg, HSE06's gaps were on average 31% too narrow, and HISS's and DD-PBE0's 12 and 15% off (root mean squares). What follows is of the same method in oxides of In, Ga and Zn alone. We found no measured thermodynamic level or formation energy of this defect in an amorphous film, so those and their trends with composition are unchecked. r²SCAN and HSE06 make H a shallow donor in crystalline ZnO, In₂O₃ and β-Ga₂O₃, as H or muonium is observed to be, while DD-PBE0 and HISS put its (+1/−1) level 0.3 eV under β-Ga₂O₃'s conduction edge. In dense amorphous InGaZnO₄ each method makes the lowest H⁺ stabler than the lowest H⁻ up to the conduction edge, in all eight cells, and in HSE06 no neutral atom was stable at any of 58 sites, as measured carriers and muons imply. A hydroxyl beside two trapped electrons, which was searched after that check, is stabler than the cell's lowest H⁺ at the edge in one of them in DD-PBE0 and HISS, and in none in r²SCAN or HSE06. With no bar set, H⁻'s filled level there (at the 50 or so sites where it stood out from the valence band) was on average 27% shallower in HSE06 than a measured state that grows with H but may be OH's, and 3 to 6% deeper in HISS and DD-PBE0. Five of hydrogen's harmonic wavenumbers in crystalline ZnO and In₂O₃ were 5.3% from measured ones in r²SCAN (root mean square, with the stretches' anharmonicity taken out), which just misses our bar of 5%. HSE06's gap of amorphous InGaZnO₄ is 21% under measured ones, and DD-PBE0's and HISS's are 8 to 9% over.", "hops": "Nothing that this method gives for defects in this film has been checked against measurements. Against six measured amorphous oxides with Sn or Mg, HSE06's gaps were on average 31% too narrow, and HISS's and DD-PBE0's 12 and 15% off (root mean squares). What follows is of the same method in oxides of In, Ga and Zn alone. We found no measurement of single hops in a film, or of H⁻'s, so only H⁺'s long-range diffusion was tested. For H⁺ in crystalline In₂O₃, HSE06's diffusivity at 450 °C was 6 times the measured one, within our bar of 30 times, but its activation energy was 44% (0.21 eV) too high, which misses our bar of 25%. In amorphous InGaZnO₄, HSE06's diffusivity (a geometric mean of eight cells) was off from four measured ones by a factor of 12 (from the logarithms' root mean square), within the bar of 30, being about 12 times too low at 100 °C and 19 times too high at 400. Its activation energy was 54% (0.44 eV) over the slope through those four, which misses the bar of 25%, and the other methods' were 46 to 68% over. The search was widened after the first comparison, in which HSE06 had a factor of 14 and 61%. The four are from one study, by way of a later paper's figure, of films rich in H whose ratio we took to be 1:1:1, and don't lie on one line: deuterium's slope up to 200 °C is 0.89 eV, and H's from 300 °C is 1.29. In crystalline ZnO, where we set no bar as measured slopes disagree, HSE06's diffusivity at 300 °C was about 85 times two measured ones, which traps may lower. Models of films' anneals and transistors' drift that were built on like calculations have missed their tests against measurements."}, "density_g/cm³": 6.47, "sites": "18 in 6 cells, each chosen at random, apart from its cell's others", "mean_gap_eV": {"r²SCAN": 1.23, "HSE06": 2.15, "DD-PBE0": 2.87, "HISS": 3.05, "HSE06, relaxed": 2.2}, "sites_that_trap_no_further_electrons_in_r²SCAN,_which_alone_searched_them": 0, "other_sites_by_their_stable_charge_at_the_conduction_edge,_before_any_hop": {"r²SCAN": {"+1": 18}, "HSE06": {"+1": 18}, "DD-PBE0": {"+1": 18}, "HISS": {"+1": 18}, "HSE06, relaxed": {"+1": 17}}, "sites_whose_lowest_way_out_found_in_r²SCAN_is_to_ionise,_by_charge": {"−1": 9}, "the level (+1/−1) from the conduction edge, in eV": {"sites": 17, "mean": {"r²SCAN": 1.15, "HSE06": 1.04, "DD-PBE0": 0.72, "HISS": 0.76, "HSE06, relaxed": 1.0}, "standard_deviation": {"r²SCAN": 0.2, "HSE06": 0.21, "DD-PBE0": 0.2, "HISS": 0.19, "HSE06, relaxed": 0.21}, "least": {"r²SCAN": 0.79, "HSE06": 0.68, "DD-PBE0": 0.37, "HISS": 0.43, "HSE06, relaxed": 0.65}, "most": {"r²SCAN": 1.49, "HSE06": 1.42, "DD-PBE0": 1.1, "HISS": 1.08, "HSE06, relaxed": 1.38}, "note": "At 9 of those 17 sites it rests on a form that is shallow in r²SCAN, with a filled level over the conduction edge or within 0.3 eV of it, and half or more of such forms ionised in a larger cell of an In–Ga–Zn oxide."}, "the level (+1/−1) from the conduction edge once each charge has made the most downhill of its lowest few hops, if any, in eV": {"sites": 17, "mean": {"r²SCAN": 1.13, "HSE06": 1.01, "DD-PBE0": 0.7, "HISS": 0.73, "HSE06, relaxed": 0.97}, "standard_deviation": {"r²SCAN": 0.2, "HSE06": 0.2, "DD-PBE0": 0.2, "HISS": 0.2, "HSE06, relaxed": 0.2}, "least": {"r²SCAN": 0.79, "HSE06": 0.68, "DD-PBE0": 0.37, "HISS": 0.42, "HSE06, relaxed": 0.65}, "most": {"r²SCAN": 1.49, "HSE06": 1.42, "DD-PBE0": 1.1, "HISS": 1.08, "HSE06, relaxed": 1.38}, "note": "At 9 of those 17 sites it rests on a form that is shallow in r²SCAN, with a filled level over the conduction edge or within 0.3 eV of it, and half or more of such forms ionised in a larger cell of an In–Ga–Zn oxide."}, "the formation energy at charge +1, in eV": {"sites": 18, "mean": {"r²SCAN": -1.17, "HSE06": -1.1, "DD-PBE0": -0.79, "HISS": -0.8, "HSE06, relaxed": -1.06}, "standard_deviation": {"r²SCAN": 0.22, "HSE06": 0.22, "DD-PBE0": 0.22, "HISS": 0.24, "HSE06, relaxed": 0.22}, "least": {"r²SCAN": -1.54, "HSE06": -1.44, "DD-PBE0": -1.14, "HISS": -1.19, "HSE06, relaxed": -1.43}, "most": {"r²SCAN": -0.73, "HSE06": -0.64, "DD-PBE0": -0.32, "HISS": -0.32, "HSE06, relaxed": -0.6}, "HSE06's_mean_by_the_metals": {"In2Mg": "-1.05 at 6 sites", "In3": "-1.02 at 6 sites", "InMg2": "-1.20 at 5 sites"}}, "the formation energy at charge −1, in eV": {"sites": 16, "mean": {"r²SCAN": 1.12, "HSE06": 0.97, "DD-PBE0": 0.66, "HISS": 0.73, "HSE06, relaxed": 0.93}, "standard_deviation": {"r²SCAN": 0.33, "HSE06": 0.34, "DD-PBE0": 0.34, "HISS": 0.33, "HSE06, relaxed": 0.34}, "least": {"r²SCAN": 0.58, "HSE06": 0.38, "DD-PBE0": 0.07, "HISS": 0.04, "HSE06, relaxed": 0.35}, "most": {"r²SCAN": 1.59, "HSE06": 1.47, "DD-PBE0": 1.15, "HISS": 1.09, "HSE06, relaxed": 1.45}, "note": "At 9 of those 16 sites it rests on a form that is shallow in r²SCAN, with a filled level over the conduction edge or within 0.3 eV of it, and half or more of such forms ionised in a larger cell of an In–Ga–Zn oxide."}, "the highest filled Kohn–Sham level with over 8% on H, where that is near or over the valence edge, at charge −1, from the conduction edge, in eV": {"sites": 15, "mean": {"r²SCAN": -0.85, "HSE06": -1.63, "DD-PBE0": -2.34, "HISS": -2.41, "HSE06, relaxed": -1.67}, "standard_deviation": {"r²SCAN": 0.19, "HSE06": 0.21, "DD-PBE0": 0.21, "HISS": 0.23, "HSE06, relaxed": 0.19}, "least": {"r²SCAN": -1.08, "HSE06": -1.9, "DD-PBE0": -2.62, "HISS": -2.73, "HSE06, relaxed": -1.97}, "most": {"r²SCAN": -0.51, "HSE06": -1.21, "DD-PBE0": -1.92, "HISS": -1.91, "HSE06, relaxed": -1.34}, "HSE06's_mean_by_the_metals": {"In2": "-1.67 at 6 sites", "In3": "-1.78 at 4 sites", "InMg": "-1.53 at 3 sites"}, "note": "It leaves out any site whose level is buried in the valence band in one of these methods, and so may be too shallow."}, "the trapped electrons' Kohn–Sham level, where it's the highest filled one, at charge −1, from the conduction edge, in eV": {"sites": 15, "mean": {"r²SCAN": -0.22, "HSE06": -0.71, "DD-PBE0": -1.39, "HISS": -1.21, "HSE06, relaxed": -0.82}, "standard_deviation": {"r²SCAN": 0.3, "HSE06": 0.37, "DD-PBE0": 0.38, "HISS": 0.45, "HSE06, relaxed": 0.33}, "least": {"r²SCAN": -0.8, "HSE06": -1.41, "DD-PBE0": -2.1, "HISS": -2.04, "HSE06, relaxed": -1.48}, "most": {"r²SCAN": 0.24, "HSE06": -0.15, "DD-PBE0": -0.8, "HISS": -0.51, "HSE06, relaxed": -0.39}, "note": "It leaves out any site whose level is buried in the valence band in one of these methods, and so may be too shallow. At 10 of those 15 sites it rests on a form that is shallow in r²SCAN, with a filled level over the conduction edge or within 0.3 eV of it, and half or more of such forms ionised in a larger cell of an In–Ga–Zn oxide."}, "the level (+1/−1) from the conduction edge with H⁻ alone at −1, in eV": {"sites": 17, "mean": {"r²SCAN": 1.4, "HSE06": 1.31, "DD-PBE0": 1.0, "HISS": 0.97, "HSE06, relaxed": 1.27}, "standard_deviation": {"r²SCAN": 0.19, "HSE06": 0.19, "DD-PBE0": 0.19, "HISS": 0.22, "HSE06, relaxed": 0.19}, "least": {"r²SCAN": 1.11, "HSE06": 1.06, "DD-PBE0": 0.74, "HISS": 0.7, "HSE06, relaxed": 1.01}, "most": {"r²SCAN": 1.77, "HSE06": 1.7, "DD-PBE0": 1.38, "HISS": 1.4, "HSE06, relaxed": 1.65}}, "the formation energy at charge −1 with H⁻ alone, in eV": {"sites": 16, "mean": {"r²SCAN": 1.65, "HSE06": 1.54, "DD-PBE0": 1.22, "HISS": 1.16, "HSE06, relaxed": 1.5}, "standard_deviation": {"r²SCAN": 0.33, "HSE06": 0.31, "DD-PBE0": 0.31, "HISS": 0.33, "HSE06, relaxed": 0.31}, "least": {"r²SCAN": 1.25, "HSE06": 1.21, "DD-PBE0": 0.89, "HISS": 0.82, "HSE06, relaxed": 1.14}, "most": {"r²SCAN": 2.31, "HSE06": 2.16, "DD-PBE0": 1.84, "HISS": 1.87, "HSE06, relaxed": 2.11}, "HSE06's_mean_by_the_metals": {"In2": "1.51 at 8 sites", "In3": "1.31 at 3 sites", "InMg": "1.71 at 3 sites"}}, "the energy at charge −1 of the hydroxyl beside trapped electrons, over H⁻'s, in eV": {"sites": 15, "mean": {"r²SCAN": -0.47, "HSE06": -0.52, "DD-PBE0": -0.5, "HISS": -0.33, "HSE06, relaxed": -0.52}, "standard_deviation": {"r²SCAN": 0.46, "HSE06": 0.45, "DD-PBE0": 0.46, "HISS": 0.5, "HSE06, relaxed": 0.45}, "least": {"r²SCAN": -1.13, "HSE06": -1.19, "DD-PBE0": -1.18, "HISS": -1.08, "HSE06, relaxed": -1.19}, "most": {"r²SCAN": 0.45, "HSE06": 0.37, "DD-PBE0": 0.39, "HISS": 0.58, "HSE06, relaxed": 0.37}, "note": "At 10 of those 15 sites it rests on a form that is shallow in r²SCAN, with a filled level over the conduction edge or within 0.3 eV of it, and half or more of such forms ionised in a larger cell of an In–Ga–Zn oxide."}, "the barrier of the lowest hop found at charge +1 (the proton moves to another O), in eV": {"sites": 16, "mean": {"r²SCAN": 0.58, "HSE06": 0.61, "DD-PBE0": 0.62, "HISS": 0.69, "HSE06, relaxed": 0.61}, "standard_deviation": {"r²SCAN": 0.16, "HSE06": 0.16, "DD-PBE0": 0.16, "HISS": 0.18, "HSE06, relaxed": 0.16}, "least": {"r²SCAN": 0.26, "HSE06": 0.2, "DD-PBE0": 0.2, "HISS": 0.21, "HSE06, relaxed": 0.19}, "most": {"r²SCAN": 0.89, "HSE06": 0.89, "DD-PBE0": 0.89, "HISS": 0.95, "HSE06, relaxed": 0.89}, "HSE06's_mean_by_the_metals": {"In2Mg": "0.57 at 4 sites", "In3": "0.60 at 6 sites", "InMg2": "0.69 at 5 sites"}}, "log10 of the rate per second of the lowest hop found at charge +1 (the proton moves to another O), at 100 °C": {"sites": 16, "mean": {"r²SCAN": 6.4, "HSE06": 5.9, "DD-PBE0": 5.8, "HISS": 4.9, "HSE06, relaxed": 5.9}, "standard_deviation": {"r²SCAN": 2.6, "HSE06": 2.5, "DD-PBE0": 2.5, "HISS": 2.5, "HSE06, relaxed": 2.4}}, "log10 of the rate per second of the lowest hop found at charge +1 (the proton moves to another O), at 250 °C": {"sites": 16, "mean": {"r²SCAN": 8.2, "HSE06": 7.9, "DD-PBE0": 7.8, "HISS": 7.2, "HSE06, relaxed": 7.9}, "standard_deviation": {"r²SCAN": 1.9, "HSE06": 1.8, "DD-PBE0": 1.8, "HISS": 1.7, "HSE06, relaxed": 1.8}}, "log10 of the rate per second of the lowest hop found at charge +1 (the proton moves to another O), at 400 °C": {"sites": 16, "mean": {"r²SCAN": 9.3, "HSE06": 9.0, "DD-PBE0": 9.0, "HISS": 8.5, "HSE06, relaxed": 9.0}, "standard_deviation": {"r²SCAN": 1.6, "HSE06": 1.4, "DD-PBE0": 1.4, "HISS": 1.3, "HSE06, relaxed": 1.4}, "note": "At 1 of the 18 sites the hop is too fast for the theory in some method, and the mean takes its formula's rate all the same, up to kT/h."}, "the barrier of the lowest hop found at charge −1 (H moves among the metals), in eV": {"sites": 11, "mean": {"r²SCAN": 0.7, "HSE06": 0.69, "DD-PBE0": 0.69, "HISS": 0.73, "HSE06, relaxed": 0.69}, "standard_deviation": {"r²SCAN": 0.47, "HSE06": 0.46, "DD-PBE0": 0.46, "HISS": 0.5, "HSE06, relaxed": 0.47}, "least": {"r²SCAN": 0.22, "HISS": 0.04, "HSE06, relaxed": 0.1}, "most": {"r²SCAN": 1.84, "HSE06": 1.78, "DD-PBE0": 1.8, "HISS": 1.91, "HSE06, relaxed": 1.8}, "note": "In r²SCAN the defect would probably ionise first at 4 of them."}, "log10 of the rate per second of the lowest hop found at charge −1 (H moves among the metals), at 100 °C": {"sites": 12, "mean": {"r²SCAN": 3.4, "HSE06": 3.6, "DD-PBE0": 3.5, "HISS": 3.0, "HSE06, relaxed": 3.6}, "standard_deviation": {"r²SCAN": 6.2, "HSE06": 5.9, "DD-PBE0": 6.0, "HISS": 6.3, "HSE06, relaxed": 6.1}}, "log10 of the rate per second of the lowest hop found at charge −1 (H moves among the metals), at 250 °C": {"sites": 11, "mean": {"r²SCAN": 6.1, "HSE06": 6.2, "DD-PBE0": 6.2, "HISS": 5.7, "HSE06, relaxed": 6.3}, "standard_deviation": {"r²SCAN": 4.7, "HSE06": 4.5, "DD-PBE0": 4.5, "HISS": 4.7, "HSE06, relaxed": 4.6}}, "log10 of the rate per second of the lowest hop found at charge −1 (H moves among the metals), at 400 °C": {"sites": 11, "mean": {"r²SCAN": 7.6, "HSE06": 7.7, "DD-PBE0": 7.7, "HISS": 7.3, "HSE06, relaxed": 7.7}, "standard_deviation": {"r²SCAN": 3.7, "HSE06": 3.5, "DD-PBE0": 3.5, "HISS": 3.7, "HSE06, relaxed": 3.6}}}